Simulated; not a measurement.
{"formula": "BaCrWO6", "space_group": "C2", "property": "magnetic ordering temperature, exchange couplings and magnons", "method": {"name": "r²SCAN+U (U = 1 eV on Cr and 3 eV on W) fit to collinear orders' energies, with a classical Monte Carlo", "program": "The DFT code and UppASD 6.0.2", "known_error": "On oxides and fluorides with a U it was mostly too low, and came within a quarter of the measured ordering temperature for 7 of 9 in our first test but only 1 of 11 in a second, where it gave 0.1 to 2 times the measured one, and it was far too high for a ferromagnetic iodide."}, "notes": ["These values belong to the calculated collinear order, which may well not be the real one, and another order would have others.", "The couplings are from the energies of collinear orders, with the relaxed crystal held. 20 runs were made, in cells of up to 36 atoms. The k-meshes have 18 to 45 points.", "The Curie–Weiss temperature is much rougher than an ordering temperature, and can have the wrong sign where couplings compete.", "A coupling's neighbours are the number of such pairs that an atom of its first site has, on average.", "With the same couplings, quantum spins S would have mean-field and Curie–Weiss temperatures (S + 1)/S times as large as these classical ones.", "With a U the couplings and magnons may still be too strong. Classical spins order too low, which can hide that in the temperature.", "The values leave out spin–orbit coupling.", "The remaining notes are on the crystal's structure and ground state.", "In our tests on oxides, the gap in r²SCAN with a U missed measured ones by 0.5 eV on average, and was about as often too wide as too narrow.", "r²SCAN+U can choose the wrong magnetic order, or give one to a crystal that really has none."], "caution": "The crystal's structure or ground state is in some doubt; see the notes after the results.", "structure": {"cell": {"a": 5.071, "b": 9.101, "c": 5.675, "beta": 91.91}, "sites": [["Ba", "2a", 0, 0, 0], ["Cr", "2b", 0, 0.3421, 0.5], ["W", "2b", 0, 0.6665, 0.5], ["O", "4c", 0.1067, 0.5013, 0.3127], ["O", "4c", 0.2029, 0.2045, 0.3014], ["O", "4c", 0.2052, 0.7966, 0.3066]], "relaxed_in": "r²SCAN+U (U = 1 eV on Cr and 3 eV on W)", "starting_structure": "a calculated one from the Alexandria database"}, "values": {"curie_temperature_K": 35, "mean_field_temperature_K": 59, "curie_weiss_temperature_K": 59, "model_keeps_the_order": true, "magnon_bandwidth_meV": 23, "spin_wave_stiffness_meV_Å2": 35, "exchange_stiffness_pJ_per_m": 0.22, "mean_spins_with_what_they_induce_μB": {"Cr": 2.0}, "chief_couplings": [{"pair": "Cr–Cr", "distance_Å": 5.07, "neighbours": 2, "J_meV": 3.37}, {"pair": "Cr–Cr", "distance_Å": 5.21, "neighbours": 4, "J_meV": 2.03}, {"pair": "Cr–Cr", "distance_Å": 5.68, "neighbours": 2, "J_meV": -0.02}, {"pair": "Cr–Cr", "distance_Å": 7.64, "neighbours": 4, "J_meV": 0.08}]}, "ground_state": {"method": "r²SCAN+U", "program": "dft", "energy_above_hull_meV_per_atom": 87, "magnetic_order": "ferromagnetic", "kind_of_order_is_decided_in_this_method": false}, "notes_on_the_results": {"notes": ["They are fitted to E = −Σ J e·e over pairs of unit vectors, so a positive J favours parallel spins. There are 7 couplings, out to 7.8 Å, which take in those of longer bonds. Of the couplings, 3 are too small to tell from none, and taken as none. The fit misses the energies by 0.02 meV per spin, where those energies span 11 meV per spin.", "All of one atom's couplings add up to: Cr +15.2 meV.", "In the model this order is stable against every small turn, so no spiral, canting or other order lies lower.", "The magnons are from linear spin-wave theory without anisotropy. Their stiffness is the geometric mean of three principal values that run from 4.5 to 110 meV Å².", "The remaining notes are on the crystal's structure and ground state.", "The magnetic order is undecided, since the lowest states are too close to rank with confidence."]}, "run_times": {"this_property": ["r²SCAN+U single point, 6 runs (18 atoms, spin-polarised): from 33 s (40 k-points) to 40 s (36 k-points) on 4 vCPUs (AMD EPYC), summing to 3.5 min.", "r²SCAN+U single point, 14 runs (spin-polarised): from 13 s (18 atoms, 36 k-points) to 43 s (36 atoms, 3×3×3 k-mesh) on 16 vCPUs (AMD EPYC), summing to 5.8 min.", "UppASD, classical Heisenberg Monte Carlo temperature scan with the model's ground state and spin waves (1 spin and 6 couplings per cell, supercells of some thousands of spins): 25 s on 16 vCPUs (AMD EPYC).", "Together these used 1.9 vCPU-hours."]}}